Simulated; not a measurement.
{"formula": "SrCaMg2Ni", "space_group": "P4/mmm", "property": "relaxed structure and formation energy", "method": {"name": "r²SCAN", "program": "dft", "known_error": "On magnetic metals in our tests, it missed measured formation enthalpies by 0.08 eV per atom and volumes by 2% on average. Its competing phases and elements may have used any of our builds. Put on one zero, their energies agreed within 0.13 meV per atom in nine of ten, but about one magnetic run in fifty ended in another state."}, "notes": ["A learned potential took the relaxation's first steps, and DFT finished it. No distortion of lower symmetry was looked for, except any that an order of spins or orbitals brings, so the crystal may be unstable against one.", "The hull is built from a list of measured and predicted phases of these elements, in the same method. Most of those were relaxed by a learned potential and then loosely by DFT, which in a few left the potential's cell as it was.", "In our tests the cohesive energies of 22 transition metals missed by 0.4 eV per atom on average, and a compound carries its elements' errors in proportion.", "The states at the Fermi level are averaged over about 0.1 eV.", "Our list of phases has no other structure of this formula, so none was compared."], "caution": "Some of these results are doubtful; see the notes after them.", "structure": {"cell": {"a": 5.169, "c": 5.197}, "sites": [["Sr", "1a", 0, 0, 0], ["Ca", "1c", 0.5, 0.5, 0], ["Mg", "2e", 0, 0.5, 0.5], ["Ni", "1d", 0.5, 0.5, 0.5]], "relaxed_in": "r²SCAN", "before_relaxation": {"source": "a calculated one from the Alexandria database", "space_group": "P4/mmm", "cell": {"a": 5.177, "c": 5.254}, "sites": [["Sr", "1a", 0, 0, 0], ["Ca", "1c", 0.5, 0.5, 0], ["Mg", "2e", 0, 0.5, 0.5], ["Ni", "1d", 0.5, 0.5, 0.5]]}}, "values": {"formation_energy_eV_per_atom": -0.01, "energy_above_hull_meV_per_atom": 102, "cohesive_energy_eV_per_atom": 2.4, "band_gap_eV": 0.0, "states_at_fermi_level_per_eV_per_atom": 0.57, "unenhanced_sommerfeld_coefficient_mJ_per_K2_per_mol_of_atoms": 1.34, "density_g_per_cm3": 2.81, "volume_Å3_per_atom": 27.77, "magnetic_order": "ferromagnetic", "kind_of_order_is_decided_in_this_method": true, "net_moment_μB_per_formula_unit": 0.57, "dimensions_of_bonding": 3, "is_polar": false, "nearest_neighbours_Å": {"Mg–Ni": 2.58, "Ca–Ni": 2.6, "Sr–Ca": 3.65}, "neighbours": {"Sr": "4 Ca at 3.65 Å and 8 Mg at 3.66 Å [cuboctahedron]", "Ca": "2 Ni at 2.60 Å (180° apart), 4 Sr at 3.65 Å and 8 Mg at 3.66 Å", "Mg": "2 Ni at 2.58 Å (180° apart), 4 Mg at 3.65 Å, 4 Sr at 3.66 Å and 4 Ca at 3.66 Å", "Ni": "4 Mg at 2.58 Å and 2 Ca at 2.60 Å"}, "lowest_mixture_of_other_formulas": [{"formula": "CaMg2", "space_group": "P6_3/mmc", "share_of_atoms": 0.48, "formation_energy_eV_per_atom": -0.131, "structure_is_from": "the Materials Project"}, {"formula": "MgNi2", "space_group": "P6_3/mmc", "share_of_atoms": 0.24, "formation_energy_eV_per_atom": -0.167, "structure_is_from": "the Materials Project"}, {"formula": "Sr", "share_of_atoms": 0.2}, {"formula": "CaNi", "space_group": "R-3m", "share_of_atoms": 0.08, "formation_energy_eV_per_atom": -0.114, "structure_is_from": "Alexandria"}], "energy_above_that_mixture_meV_per_atom": 102}, "notes_on_the_results": {"notes": ["The formation energy is relative to fcc Sr (ferromagnetic in r²SCAN, unlike the real metal; the moments lower that metal by about 8 meV per Sr atom), fcc Ca, hcp Mg and ferromagnetic fcc Ni.", "DFT often gives a metal weak moments that the real one lacks, so this one's may not be real."]}, "run_times": {"relaxation_and_ground_state": ["The learned potential PET-OMat, first guess at the structure, which DFT may not use (5 atoms): 7 s on 4 vCPUs (AMD EPYC).", "r²SCAN single point, 13 runs: from 9 s (5 atoms, 250 k-points, light settings) to 37 s (5 atoms, 600 k-points, spin-polarised) on 4 vCPUs (Intel Xeon), summing to 4.7 min.", "r²SCAN single point (20 atoms, 64 k-points, spin-polarised, light settings): 18 s on 16 vCPUs (AMD EPYC).", "r²SCAN relaxation (5 atoms, 250 k-points, 4 steps): 15 s on 4 vCPUs (Intel Xeon).", "r²SCAN single point with band energies (5 atoms, 600 k-points, bands at 168 k-points, spin-polarised): 8 s on 16 vCPUs (AMD EPYC).", "Together these used 27 vCPU-minutes."]}}